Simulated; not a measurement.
{"formula": "LaNiIn3", "space_group": "I4mm", "property": "orbital make-up of the electronic states", "method": {"name": "r²SCAN, with Löwdin's projections of the states", "program": "our DFT code", "known_error": "In our tests on 61 crystals, our DFT code and VASP agreed within 0.05 eV on a centre and 1 point on a share nine times in ten, but another choice of orbitals often changes a share by 10 to 60% of itself, and typically moves a centre by 0.1 eV, or by 0.3 for an early metal's d and 0.7 for a metal's p."}, "notes": ["Our DFT code projects the states on free atoms' orbitals, made orthogonal by Löwdin's method, and our own script averages over energy, so counts and shares are approximate.", "A shell's centre is the mean energy of the middle 80% of its filled states, over all its element's atoms, and its marks are the means around their 10% and 90% points. Its count includes its share of the bonds, so a formally empty shell has one too.", "Energies are from the Fermi level, and states are counted down to −12 eV, or −17 for La 5d, In 5s and In 5p. A shell may have gaps between its marks, so its centre is a mean and needn't be a level. Weight in a distant band can pull a mark far out, and the centre too.", "Densities of states are of both spins, and are converged to about 5%, except beside narrow peaks and in dips. Those at the Fermi level are averaged over about 0.1 eV, so beside a steep edge they take in its tail.", "The rest of the states lies in shells that aren't named, such as most elements' outer s, or in no orbital, as between the atoms. Most metals' empty p shells aren't projected on, so their neighbours' counts and shares take in part of that weight.", "The d shell of La is wide enough to take in part of the neighbours' states, so its weight in the filled states and at the Fermi level can be too high.", "The f shell of La is empty in the free atom, so its count is mixed in from other states, and its weight in the filled states and at the Fermi level depends much on the projection.", "These states are calculated without spin–orbit coupling, which would split In 5p."], "values": {"filled_shells": {"La 5d": {"electrons_per_atom": 2.1, "centre_eV": -1.91, "lower_mark_eV": -5.8, "upper_mark_eV": -0.3}, "La 4f": {"electrons_per_atom": 0.1, "centre_eV": -1.27, "lower_mark_eV": -3.9, "upper_mark_eV": -0.2}, "Ni 3d": {"electrons_per_atom": 8.9, "centre_eV": -1.51, "lower_mark_eV": -2.3, "upper_mark_eV": -0.7}, "In 5s": {"electrons_per_atom": 1.1, "centre_eV": -5.5, "lower_mark_eV": -8.2, "upper_mark_eV": -2.3}, "In 5p": {"electrons_per_atom": 2.1, "centre_eV": -2.63, "lower_mark_eV": -6.7, "upper_mark_eV": -0.5}}, "states_at_the_fermi_level_per_eV_per_atom": 0.49, "mean_states_per_eV_per_atom_in_ranges_from_the_fermi_level": {"−1.5 to 0 eV": 1.12, "−0.3 to 0 eV": 0.58, "0 to 0.3 eV": 0.44, "0 to 1.5 eV": 0.42}, "shares_at_the_fermi_level_percent": {"In 5p": 35, "La 5d": 32, "Ni 3d": 20, "In 5s": 5, "La 4f": 4, "the rest": 4}, "states_at_the_fermi_level_per_eV_per_atom_of_its_element": {"La 5d": 0.77, "La 4f": 0.097, "Ni 3d": 0.49, "In 5s": 0.04, "In 5p": 0.29}}, "structure": {"cell": {"a": 4.606, "c": 11.117}, "sites": [["La", "2a", 0, 0, 0], ["Ni", "2a", 0, 0, 0.3588], ["In", "2a", 0, 0, 0.5809], ["In", "4b", 0, 0.5, 0.2585]], "relaxed_in": "r²SCAN", "starting_structure": "a calculated one from the Open Quantum Materials Database"}, "ground_state": {"method": "r²SCAN", "program": "our DFT code", "energy_above_hull_meV_per_atom": 5, "magnetic_order": "none"}, "notes_on_the_results": {"notes": ["Within 1.5 eV of the Fermi level the density of states, per eV and atom and averaged over about 0.1 eV, is highest (2.39) at −1.35 eV. It stays above half of that from −1.53 to −1.07 eV, which reaches beyond those 1.5 eV. Within 1.5 eV of the Fermi level it is lowest (0.26) at +0.70 eV."]}, "run_times": {"this_property": ["Our DFT code, r²SCAN single point with density of states (5 atoms, 8×8×8 k-mesh, 16×16×16 k-mesh for the density of states): 87 s on 4 vCPUs (Intel Xeon)."]}}